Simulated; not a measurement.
{"formula": "C2H6ClN3OS", "space_group": "P2_1/c", "property": "band gap", "method": {"name": "HSE06, without phonons or spin–orbit coupling, but for the values that name the coupling", "program": "dft", "known_error": "In our tests on crystals of molecules or rare-gas atoms, HSE06's gap was 2 to 4.6 eV narrower than our G₀W₀'s and 3.8 narrower than one measured band gap, though 0.3 above one edge of absorption."}, "notes": ["HSE06's band edges were sought on its k-mesh, at points where the ground state's bands lie at or near their edges, and where its own levels pointed to a narrower gap. So a place that symmetry doesn't fix is usually taken from those bands, and is only rough.", "Coordinates of k are in the reciprocal axes of the conventional cell."], "structure": {"cell": {"a": 4.923, "b": 8.693, "c": 14.036, "beta": 97.53}, "sites": [["C", "4e", 0.0176, 0.211, 0.0517], ["C", "4e", 0.1296, 0.5339, 0.334], ["H", "4e", 0.0442, 0.1727, 0.429], ["H", "4e", 0.1592, 0.0344, 0.7718], ["H", "4e", 0.2932, 0.1259, 0.5278], ["H", "4e", 0.3155, 0.6394, 0.5453], ["H", "4e", 0.3321, 0.6912, 0.7203], ["H", "4e", 0.407, 0.6618, 0.1639], ["O", "4e", 0.2937, 0.745, 0.6589], ["N", "4e", 0.1278, 0.1883, 0.4984], ["N", "4e", 0.2075, 0.6284, 0.4777], ["N", "4e", 0.2932, 0.529, 0.4133], ["S", "4e", 0.1441, 0.1602, 0.1681], ["Cl", "4e", 0.3942, 0.5509, 0.8509]], "relaxed_in": "r²SCAN+rVV10", "starting_structure": "a measured one from the Crystallography Open Database"}, "values": {"band_gap_eV": 4.79, "gap_type": "indirect", "valence_top_at": "zone-boundary point k = (0.5, 0, 0)", "conduction_bottom_at": "near k = (0, 0.33, 0)", "least_direct_gap_eV": 4.9, "least_direct_gap_at": "zone-boundary point k = (0.5, 0, 0)", "band_gap_with_spin_orbit_eV": 4.79}, "ground_state": {"method": "r²SCAN+rVV10", "program": "dft", "energy_above_hull_meV_per_atom": 189, "band_gap_eV": 3.88, "magnetic_order": "none"}, "notes_on_the_results": {"notes": ["Spin–orbit coupling doesn't change the gap in r²SCAN on this structure, and so is taken not to change HSE06's."]}, "run_times": {"this_property": ["HSE06 single point with band energies (56 atoms, 18 k-points, bands at 7 k-points): 29 s on 32 vCPUs (Intel Xeon).", "r²SCAN single point, 2 runs (56 atoms): 8 s (16 k-points) and 15 s (72 k-points) on 16 vCPUs (Intel Xeon).", "r²SCAN single point with band energies, 3 runs (56 atoms, 16 k-points): from 12 s (bands at 10 k-points) to 27 s (bands at 67 k-points) on 16 vCPUs (Intel Xeon), summing to 60 s.", "r²SCAN+SOC single point with band energies (56 atoms, 16 k-points, with a search for the band edges over many further k-points): 17 s on 16 vCPUs (Intel Xeon).", "Together these used 42 vCPU-minutes.", "Of these, the runs added for a study of the band edges with spin–orbit coupling (methods run: r²SCAN, r²SCAN+SOC) used 27 vCPU-minutes.", "A calculation may also rest on runs that weren't added for it."]}}